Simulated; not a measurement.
{"material": "A free film of monoclinic (P2₁/c) ZrO2 with (-111) faces, 5 layers of cations thick, at its crystal's own lattice, with 4 × (O replaced by 2 F) on each face of the cell", "series": ["A free film of monoclinic (P2₁/c) ZrO2 with (-111) faces, 5 layers of cations thick, at its crystal's own lattice, with both faces ended alike. What changes is the ending.", "A free film of a compound in the phase monoclinic (P2₁/c) with (-111) faces, 5 layers of cations thick, at its crystal's own lattice, with 4 × (O replaced by 2 F) on each face of the cell. What changes is the compound.", "A free film of monoclinic (P2₁/c) ZrO2 with (-111) faces, 5 layers of cations thick, at its crystal's own lattice, with n × (O replaced by 2 F) on each face of the cell. What changes is the number n.", "A free film of monoclinic (P2₁/c) ZrO2 with (-111) faces, at its crystal's own lattice, with 4 × (O replaced by 2 F) on each face of the cell. What changes is the thickness.", "A free film of ZrO2 with faces that come from the fluorite cube's {111}, 5 layers of cations thick, at its crystal's own lattice, with 4 × (O replaced by 2 F) on each face of the cell. What changes is the phase and its face."], "method": "Plane-wave PAW DFT in VASP 6.6.1, with static nuclei and a 600 eV cutoff, on a neutral periodic film of Zr20O32F16 with 14 Å of vacuum and a dipole correction. It was cut from the crystal's r²SCAN+rVV10 structure (indexed on a cell of 5.130, 5.234 and 5.291 Å at 90.0°, 99.1° and 90.0°), with a face of 6.760 × 7.328 Å at 63.6°. Energies are on a 1×2 k-mesh that is shifted off Γ. Levels are on a 2×2 one with Γ, which can miss a band's edge, and so are HSE06's energies, as differences from r²SCAN+rVV10's. One-shot HSE06 is HSE06's energy and levels on r²SCAN+rVV10's orbitals, without self-consistency. There is no vibrational energy, substrate or electrode. The learned potential PET-MAD, with an electrostatic term of ours, relaxed 1756 arrangements of a face on 3 cuts of the crystal, with the inside held, and then 80 whole films. It also relaxed 18 starts made from the forms that like films take at another thickness or strain, in a smaller cell or in a like compound. This film comes from such a start. With steps from PET-MAD, r²SCAN+rVV10 relaxed 9 structures, and this is the lowest that keeps the phase. The others ended +0.18, +0.20, +0.25, +0.30, +0.31, +0.82, +0.83 and +0.84 eV from it. No larger cell was searched, and no other phase unless this film or a like one fell into it. Every atom was free, with no symmetry. The other functionals' values are single points on that structure and on its crystal's. By our own marks, a film keeps its phase if at most a twentieth of its middle layers' bonds break, as few are new, and as vectors they lie within 0.42 Å of the crystal's on average. A bond that moves by over 1.2 Å counts as broken.", "known_errors": ["We have no measured energy for this sort of ending.", "The crystals' ionisation energies in HSE06, one-shot or self-consistent, against 9 from photoemission on oxides and GaN: 7% off on average (our mark is 10%), and 3 are too large in size; the changes between them are 71% off (mark 50%), and 24 of 27 go the right way. This missed our marks.", "A search with twice the effort, from another seed, found a lower form, by over 0.02 J/m², in 3 of 34 films with an ending or moved ions that keep their phase. The largest gain was 0.09 J/m², or 8% of their mean surface energy.", "The records give the forms so found, but a film with no such start may have missed as much.", "In PBEsol, Quantum ESPRESSO's energies for each area differ from VASP's by 1.1% on average, in 82 of our bare films.", "On average over the 319 of our bare ZrO2 films that had both, one-shot HSE06 differs from self-consistent HSE06 by 0.2% in the energy for each area, +0.05 eV (+0.6%) in the ionisation energy and +0.12 eV (+2.4%) in the gap."], "thickness_at_the_crystal's_density_nm": 1.58, "r²SCAN+rVV10_phase": "Of the 50 bonds that its middle has as cut, it has broken 0, and it has made 0 new. As vectors they lie 0.06 Å from the crystal's. The coordination there is 6.7. So it keeps its phase.", "energies": {"about": "The film's energy over that of its crystal and the gases, for the area of its two faces, so it's their mean. The cell takes up 16 HF and gives off 8 H2O, as free molecules at 0 K.", "surface_energy_J_per_m2": {"r²SCAN+rVV10": -1.172, "r²SCAN": -1.277, "PBEsol": -1.023, "LDA": -1.262, "one-shot HSE06": -1.037}, "the_compound's_usual_phase": "monoclinic (P2₁/c)", "the_film's_energy_over_that_phase's_crystal_and_the_gases_meV_per_cation": {"r²SCAN+rVV10": -324.7, "r²SCAN": -353.7, "PBEsol": -283.3, "LDA": -349.4, "one-shot HSE06": -287.3}, "coverage": "9.01 × (O replaced by 2 F) per nm²", "energy_of_the_change_from_the_bare_film_eV": {"for": "each (O replaced by 2 F)", "r²SCAN+rVV10": -1.755, "r²SCAN": -1.674, "PBEsol": -1.458, "LDA": -1.769, "one-shot HSE06": -1.441, "methods_agree_on_the_sign": "yes"}}, "r²SCAN+rVV10_stress": {"about": "The film's stress beyond its crystal's, as the mean of its two faces. It's positive where a face would shrink, and x is along the cell's first axis.", "surface_stress_N_per_m": {"xx": -0.43, "yy": -1.3, "xy": -0.62}}, "levels_eV": {"the_top's_vacuum_over_the_bottom's": {"r²SCAN+rVV10": 0.0, "r²SCAN": 0.0, "PBEsol": 0.0, "LDA": 0.0}, "about_the_edges": "Against the vacuum beside each face. The film's own edges are its last filled and first empty levels, wherever in the film they lie. The crystal's edges are those of the bulk, placed by the mean potential at the middle layers' cations, so they leave out surface states and confinement.", "the_film's_own_edges": {"r²SCAN+rVV10": {"top": {"ionisation_energy": 9.58, "electron_affinity": 5.3}, "bottom": {"ionisation_energy": 9.58, "electron_affinity": 5.3}, "gap": 4.28}, "one-shot HSE06": {"top": {"ionisation_energy": 10.31, "electron_affinity": 4.85}, "bottom": {"ionisation_energy": 10.31, "electron_affinity": 4.85}, "gap": 5.46}}, "the_crystal's_edges": {"r²SCAN+rVV10": {"top": {"ionisation_energy": 9.52, "electron_affinity": 5.38}, "bottom": {"ionisation_energy": 9.52, "electron_affinity": 5.37}, "gap": 4.15}, "one-shot HSE06": {"top": {"ionisation_energy": 10.25, "electron_affinity": 4.94}, "bottom": {"ionisation_energy": 10.25, "electron_affinity": 4.94}, "gap": 5.31}}, "change_in_the_crystal's_ionisation_energy_from_the_bare_film_as_the_faces'_mean": {"r²SCAN+rVV10": 2.36, "one-shot HSE06": 2.36, "methods_agree_on_the_sign": "yes"}}, "r²SCAN+rVV10_structure": {"about": "Coordinations are Hoppe's effective ones, with their weighted bond lengths. An anion's charge is Bader's, with its hydrogens'. A face's anions are those down to 1.2 Å under its outer layer of cations.", "space_group_within_0.05_A": "P-1", "its_cut_leaves_two_like_faces": true, "the_crystal": {"coordination": 6.7, "bond_A": 2.143, "bader_charge_e": 2.68, "anions": ["4 O on 3 cations at 2.10 Å, -1.31 e", "4 O on 4 cations at 2.21 Å, -1.36 e"]}, "layers_of_cations_from_the_top": {"coordination": [6.6, 6.8, 6.7, 6.8, 6.6], "bond_A": [2.115, 2.142, 2.14, 2.142, 2.115], "bader_charge_e": [2.74, 2.69, 2.67, 2.69, 2.74]}, "spacings_between_them_A": [3.319, 3.169, 3.169, 3.319], "their_changes_from_the_crystal's_percent": [5.0, 0.3, 0.3, 5.0], "each_face's_anions_and_any_foreign_ones_inside": {"top": ["2 F on 1 cation at 1.89 Å, -0.65 e", "3 F on 2 cations at 2.16 Å, -0.75 e", "2 F on 3 cations at 2.28 Å, -0.77 e", "2 O on 3 cations at 2.07 Å, -1.26 e", "2 O on 4 cations at 2.21 Å, -1.33 e"], "bottom": ["2 F on 1 cation at 1.89 Å, -0.65 e", "3 F on 2 cations at 2.16 Å, -0.75 e", "2 F on 3 cations at 2.28 Å, -0.77 e", "2 O on 3 cations at 2.07 Å, -1.26 e", "2 O on 4 cations at 2.21 Å, -1.33 e"], "inside": ["2 F on 3 cations at 2.30 Å, -0.80 e"]}, "cell_A": [[6.76, 0.0, 0.0], [3.255, 6.566, 0.0], [0.0, 0.0, 31.8]], "fractional_positions": {"F": "0.4869 0.2174 0.7793; 0.6202 0.6006 0.7538; 0.1965 0.7234 0.7442; 0.2964 0.0135 0.7413; 0.8139 0.1898 0.7335; 0.4256 0.4822 0.6915; 0.1075 0.8995 0.6786; 0.7177 0.1716 0.6607; 0.9982 0.7244 0.3393; 0.6085 0.9965 0.3214; 0.2902 0.4137 0.3085; 0.9021 0.7061 0.2665; 0.4201 0.8823 0.2587; 0.5196 0.1726 0.2558; 0.0959 0.2953 0.2462; 0.2292 0.6787 0.2207", "O": "0.1460 0.3782 0.7214; 0.7029 0.8767 0.7141; 0.7909 0.5344 0.6771; 0.3500 0.0745 0.6696; 0.0818 0.6048 0.6388; 0.4522 0.7196 0.6270; 0.9999 0.2425 0.6217; 0.6924 0.8925 0.6048; 0.4171 0.2678 0.5948; 0.0981 0.9143 0.5783; 0.6568 0.4359 0.5720; 0.0161 0.5558 0.5608; 0.3946 0.9716 0.5392; 0.7546 0.0899 0.5274; 0.3134 0.6119 0.5215; 0.9958 0.2597 0.5060; 0.7198 0.6364 0.4940; 0.4023 0.2842 0.4785; 0.9611 0.8062 0.4726; 0.3210 0.9246 0.4608; 0.6996 0.3402 0.4392; 0.0590 0.4602 0.4280; 0.6176 0.9817 0.4216; 0.2986 0.6283 0.4052; 0.0234 0.0035 0.3952; 0.7159 0.6536 0.3783; 0.2636 0.1764 0.3730; 0.6341 0.2912 0.3612; 0.3659 0.8215 0.3304; 0.9250 0.3615 0.3229; 0.0133 0.0192 0.2859; 0.5699 0.5177 0.2786", "Zr": "0.4974 0.1861 0.7208; 0.4733 0.7501 0.7051; 0.0124 0.6671 0.7009; 0.0132 0.2232 0.6894; 0.8041 0.5826 0.6104; 0.3355 0.0267 0.6041; 0.7711 0.1272 0.5946; 0.2950 0.5772 0.5895; 0.1196 0.9492 0.5107; 0.6397 0.3985 0.5020; 0.0760 0.4976 0.4980; 0.5959 0.9470 0.4893; 0.4208 0.3189 0.4104; 0.9446 0.7688 0.4054; 0.3803 0.8693 0.3959; 0.9117 0.3134 0.3896; 0.7028 0.6727 0.3105; 0.7039 0.2288 0.2991; 0.2429 0.1457 0.2949; 0.2186 0.7097 0.2792"}}, "run_times": ["a crystal's r²SCAN+rVV10 relaxation in VASP, with steps from PET-MAD (12 atoms): 274 s on 16 vCPUs (AMD EPYC).", "a search of the faces with the learned potential PET-MAD, 7 runs (60 to 68 atoms): 151 to 451 s each on 16 vCPUs (AMD EPYC, Intel Xeon).", "a film's r²SCAN+rVV10 relaxation in VASP, with steps from PET-MAD, 10 runs (60 to 68 atoms): 602 to 1,286 s each on 16 vCPUs (AMD EPYC, Intel Xeon).", "relaxations with the learned potential PET-MAD, 6 runs (60 to 68 atoms): 25 to 75 s each on 8 vCPUs (AMD EPYC, Intel Xeon).", "a film's single points in VASP, in r²SCAN+rVV10, r²SCAN, PBEsol and the LDA, with Bader's charges by critic2, 2 runs (60 to 68 atoms): 1,135 to 1,558 s each on 16 vCPUs (AMD EPYC).", "a film's one-shot HSE06 single point in VASP, after one in r²SCAN+rVV10 (68 atoms): 1,006 s on 32 vCPUs (Intel Xeon).", "a crystal's single points in VASP, in r²SCAN+rVV10, r²SCAN, PBEsol and the LDA, with Bader's charges by critic2 (12 atoms): 253 s on 8 vCPUs (AMD EPYC).", "a crystal's one-shot HSE06 single point in VASP, after one in r²SCAN+rVV10, 2 runs (12 atoms): 197 to 276 s each on 8 vCPUs (AMD EPYC).", "a crystal's single points in VASP, in r²SCAN+rVV10, r²SCAN, PBEsol and the LDA, with Bader's charges by critic2 (12 atoms): 179 s on 16 vCPUs (AMD EPYC).", "a film's one-shot HSE06 single point in VASP, after one in r²SCAN+rVV10 (60 atoms): 1,290 s on 16 vCPUs (AMD EPYC).", "a molecule's r²SCAN+rVV10 relaxation in VASP, and its single points in the other functionals, 2 runs (2 to 3 atoms): 457 to 496 s each on 16 vCPUs (AMD EPYC)."]}